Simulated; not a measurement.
{"title": "On bare MgO(100), POCl₃ hands one Cl to one Mg atom, while the rest of it bonds to an O atom", "sort": "barrier of a ligand's transfer to an oxide", "process": "A model of a step in thermal atomic layer etching. Materials and reagents are varied systematically, so this pair needn't be a known or workable etch.", "equation": "O* + POCl₃ → O–POCl₂* + Cl*", "notation": "A star marks what is bound to the surface. Each gas is the one written molecule, though some would condense or form dimers, as those of Al and Ga do strongly.", "surface": "bare MgO(100). The reacting atom is one of the top Mg atoms, chosen for its low coordination. It starts with 5 O as neighbours. Only paths that hand the ligand to that atom were searched.", "series": [{"series": "On oxides, POCl₃ hands one Cl to a metal atom, while the rest of it bonds to an O atom", "what_changes": "the surface", "here": "bare MgO(100)"}, {"series": "On the (100) face of a rock-salt oxide, POCl₃ hands one Cl to a metal atom, while the rest of it bonds to an O atom", "what_changes": "the compound", "here": "MgO"}, {"series": "On bare MgO(100), a reagent hands one Cl to one Mg atom, while the rest of it bonds to an O atom", "what_changes": "the reagent", "here": "POCl₃"}], "method": {"slab": "The slab was cut from the bulk crystal, with 3 planes, of which the lowest is held. Its back is bare and relaxed. For this record DFT relaxed all but the 32 held atoms of the slab's 96 (Mg₄₈O₄₈), in a periodic cell of 11.87 by 11.87 Å at 90° (1.41 nm²) that is 22.5 Å high.", "dft": "Plane-wave PAW DFT, with a cutoff of 540 eV (around which the plane waves fade out), the Γ point alone, Gaussian smearing of 0.02 eV and a dipole correction. Each gas is one molecule in a box, at the same cutoff. Structures were converged on r²SCAN+rVV10's own forces, to 0.03 eV/Å unless a doubt says otherwise, by our optimiser, in which a learned potential only chooses the next point. Each energy is then a single point with a search for lower electronic states, magnetic ones included. The values in HSE06-D3(BJ), rev-vdW-DF2, RPBE and ωB97M-V are such single points on r²SCAN+rVV10's structures, and not those methods' own minima or saddles. RPBE has no dispersion term, so can put a state that dispersion binds, as it does a large adsorbed molecule, far too high.", "search": "Paths were searched with the potential PET-MAD (PET-MAD-S 1.6, learned from r²SCAN without spin), with D3(BJ) added. From 24 choices of reacting atoms it relaxed 192 poses with the bonds half made, tried to climb from 9 of them to saddles, and drove the bonds from 20 other starts, and found 12 paths, repeats included. The choices were of these sorts: P goes to a bridging O of the same Mg atom; P goes to a bridging O that isn't bonded to that Mg atom. 3 of the lowest paths were then tried in DFT. The record gives one that runs downhill from the gas if there is one, and otherwise the lowest, preferring those without side reactions. Each saddle has a negative curvature in DFT, and was followed down on both sides. A lower path, or another reaction altogether, may exist. Any barrier between the gas and the path's start wasn't searched for in DFT.", "zero_point_terms": "They are harmonic, from the vibrations of 15 atoms at and around the reacting bonds, with all the others held.", "warnings": "The optimiser's points go through the program's interface for dynamics, which can warn of a trajectory's energy whenever the search jumps to an unrelated structure. A real change of electronic state at a given structure shows against its single point, and is then listed as a doubt."}, "known_errors": ["This sort of step hasn't been checked against measurements on surfaces.", "A search with twice the effort and another seed led DFT to a highest saddle or a product over 0.1 eV lower in 8 of 28 repeated cases (by up to 1.19 eV), and to another sort of outcome in 3. On bare oxides alone, it found a lower one in 4 of 7. A finer k-mesh changed 14 cases' energies by 0.003 eV on average (0.4% of their mean size), and by at most 0.01.", "Molecules and crystals passed our check of the changes between like cases, against measured or tabulated enthalpies, which include the vibrations that these energies lack. r²SCAN+rVV10's mean errors, with their shares of the enthalpies' mean size, were 0.17 eV (5%) for 19 sublimations of halides, 0.10 eV (9%) for 13 gaseous dimers and adducts, 0.31 eV (33%) for 9 gas reactions that each exchange two to four F for Cl (half of it from InF₃ alone) and 0.33 eV (35%) for 4 reactions that form gaseous acetylacetonates. In the first two groups its values mostly lie above the enthalpies. On r²SCAN+rVV10's structures the four shares were 4, 8, 50 and 52% in HSE06-D3(BJ); 11, 10, 39 and 46% in rev-vdW-DF2; 43, 42, 41 and 53% in RPBE; 4, 5, 35 and 24% in ωB97M-V.", "Energies are electronic ones, extrapolated to no smearing, with no zero-point, thermal or entropy terms and no spin–orbit coupling. They hold for this slab and coverage, and the slab's size wasn't varied for this case.", "Products in which the halogen has also taken the site of one of the surface's O weren't sought, so the series leave out the few that turned up. "], "doubts": ["Some of these results are doubtful; see the notes after them."], "reacting_bonds": {"site_and_mechanism": "P goes to a bridging O of the same Mg atom", "bonds_to_form": ["Cl100–Mg74", "P97–O89"], "bonds_to_break": ["P97–Cl100"], "bonds_free_to_break_or_stay": ["O89–Mg74"]}, "outcome": "Two saddles were found on the path.", "values": [{"quantity": "barrier", "definition": "The energy of saddle 1 less that of the path's start. It's the path's largest rise from a minimum to a later saddle.", "eV": {"r²SCAN+rVV10": 0.34, "HSE06-D3(BJ)": 0.32, "rev-vdW-DF2": 0.32, "RPBE": 0.53, "ωB97M-V": 0.41}, "agreement": "The slab's 4 methods with dispersion span 0.09 eV, or 26% of r²SCAN+rVV10's value.", "zero_point_term_to_add_eV": {"r²SCAN+rVV10": -0.02}}, {"quantity": "saddle's energy from the gas", "definition": "The energy of saddle 1 less that of the reactants apart. It's negative where the saddle lies below the gas's level.", "eV": {"r²SCAN+rVV10": -0.38, "HSE06-D3(BJ)": -0.61, "rev-vdW-DF2": -0.23, "RPBE": 0.72, "ωB97M-V": -0.35}, "agreement": "The slab's 4 methods with dispersion agree on the sign, and span 0.38 eV, or 100% of r²SCAN+rVV10's value. RPBE, without dispersion, has the opposite sign to r²SCAN+rVV10.", "zero_point_term_to_add_eV": {"r²SCAN+rVV10": 0.0}}, {"quantity": "reverse barrier", "definition": "The energy of saddle 1 less that of the path's end. It's the largest such rise on the way back from the path's end.", "eV": {"r²SCAN+rVV10": 1.36, "HSE06-D3(BJ)": 1.49, "rev-vdW-DF2": 1.16, "RPBE": 1.24, "ωB97M-V": 1.51}, "agreement": "The slab's 4 methods with dispersion span 0.35 eV, or 26% of r²SCAN+rVV10's value.", "zero_point_term_to_add_eV": {"r²SCAN+rVV10": -0.04}}, {"quantity": "largest rise", "definition": "Each method's own largest rise from one state to a later one, between the reactants and the products, among the states that it calculated. In r²SCAN+rVV10 it's from the path's start to saddle 1.", "eV": {"r²SCAN+rVV10": 0.34, "HSE06-D3(BJ)": 0.32, "rev-vdW-DF2": 0.32, "RPBE": 0.72, "ωB97M-V": 0.41}, "agreement": "The slab's 4 methods with dispersion span 0.09 eV, or 26% of r²SCAN+rVV10's value.", "zero_point_term_to_add_eV": {"r²SCAN+rVV10": -0.02}}, {"quantity": "adsorption energy", "definition": "The energy of intermediate 1 less that of the reactants apart. It's negative where the gas binds. That state is a chemically bound adduct, with P97–O89 formed. Only places near the reacting sites were searched.", "eV": {"r²SCAN+rVV10": -1.31, "HSE06-D3(BJ)": -1.65, "rev-vdW-DF2": -1.04, "RPBE": -0.05, "ωB97M-V": -1.31}, "agreement": "The slab's 4 methods with dispersion agree on the sign, and span 0.61 eV, or 47% of r²SCAN+rVV10's value. RPBE, without dispersion, has the same sign as r²SCAN+rVV10.", "zero_point_term_to_add_eV": {"r²SCAN+rVV10": 0.02}}, {"quantity": "reaction energy", "definition": "The energy of the path's end less that of the reactants apart. It's negative where the step releases energy. The product is the minimum in which this path ends, and may not be the lowest.", "eV": {"r²SCAN+rVV10": -1.74, "HSE06-D3(BJ)": -2.1, "rev-vdW-DF2": -1.39, "RPBE": -0.52, "ωB97M-V": -1.86}, "agreement": "The slab's 4 methods with dispersion agree on the sign, and span 0.71 eV, or 41% of r²SCAN+rVV10's value. RPBE, without dispersion, has the same sign as r²SCAN+rVV10.", "zero_point_term_to_add_eV": {"r²SCAN+rVV10": 0.04}}], "rate_constants": {"about": "log₁₀ of rates in s⁻¹ over one saddle at one site, by harmonic transition-state theory. Each takes its method's energies, and r²SCAN+rVV10's quantum vibrations of the atoms that the zero-point terms cover, with those under 50 cm⁻¹ raised to that. The spread is that of the methods with dispersion. It isn't the whole error, since tunnelling, other paths, anharmonic motion and the other atoms' entropy are left out. None is given where a barrier is too low for the theory, or from a molecule that the method binds by under 3kT. They haven't been checked against measurements, and aren't rates of growth or etching.", "tables": [{"of": "From the gas over saddle 1. It's for a free site and an ideal gas at 1 Torr, and holds while adsorbed molecules mostly desorb again. None is given where they would mostly fill the site.", "rates": [{"celsius": 150, "log10_per_second": {"r²SCAN+rVV10": null, "HSE06-D3(BJ)": null, "rev-vdW-DF2": 2.8, "RPBE": -8.5, "ωB97M-V": null}}, {"celsius": 250, "log10_per_second": {"r²SCAN+rVV10": null, "HSE06-D3(BJ)": null, "rev-vdW-DF2": 2.5, "RPBE": -6.7, "ωB97M-V": 3.6}}, {"celsius": 350, "log10_per_second": {"r²SCAN+rVV10": 3.4, "HSE06-D3(BJ)": null, "rev-vdW-DF2": 2.2, "RPBE": -5.5, "ωB97M-V": 3.2}}]}, {"of": "From the path's start over saddle 1. The molecule can desorb instead, so this doesn't rank gases by how readily they react.", "rates": [{"celsius": 150, "log10_per_second": {"r²SCAN+rVV10": 8.4, "HSE06-D3(BJ)": 8.7, "rev-vdW-DF2": 8.6, "RPBE": null, "ωB97M-V": 7.6}, "spread_in_decades": 1.1}, {"celsius": 250, "log10_per_second": {"r²SCAN+rVV10": 9.1, "HSE06-D3(BJ)": 9.4, "rev-vdW-DF2": 9.3, "RPBE": null, "ωB97M-V": 8.5}, "spread_in_decades": 0.9}, {"celsius": 350, "log10_per_second": {"r²SCAN+rVV10": 9.6, "HSE06-D3(BJ)": 9.8, "rev-vdW-DF2": 9.8, "RPBE": null, "ωB97M-V": 9.1}, "spread_in_decades": 0.7}]}, {"of": "Backwards from the path's end over saddle 1.", "rates": [{"celsius": 150, "log10_per_second": {"r²SCAN+rVV10": -3.5, "HSE06-D3(BJ)": -5.0, "rev-vdW-DF2": -1.1, "RPBE": -2.1, "ωB97M-V": -5.3}, "spread_in_decades": 4.2}, {"celsius": 250, "log10_per_second": {"r²SCAN+rVV10": -0.5, "HSE06-D3(BJ)": -1.7, "rev-vdW-DF2": 1.5, "RPBE": 0.7, "ωB97M-V": -1.9}, "spread_in_decades": 3.4}, {"celsius": 350, "log10_per_second": {"r²SCAN+rVV10": 1.6, "HSE06-D3(BJ)": 0.6, "rev-vdW-DF2": 3.3, "RPBE": 2.6, "ωB97M-V": 0.4}, "spread_in_decades": 2.9}]}]}, "notes": ["The lowest adsorbed complex that was found, at -1.31 eV in r²SCAN+rVV10, is another form of intermediate 1, so no value counts from it.", "A separate search over sites and conformers found no product of this equation alone that lies more than 0.05 eV below this path's."], "states": {"about": "All of these are r²SCAN+rVV10's, unless a key names another method. An atom's number is its place in the cell, and a bonded neighbour is any atom within about 1.3 times the sum of the covalent radii, which at a saddle can be a mere contact. Energies count from the surface before the step, with any arriving gas far away. An imaginary wavenumber is from DFT's curvature along a direction that the optimiser's model gave, so its size is a lower limit. Stiff vibrations are the harmonic ones above 1300 cm⁻¹, of the atoms around the reacting bonds alone. A slab's gap and edges are those of the whole thin slab at its k-points, surface states and underside included, so they aren't the material's own. Where a molecule has no bound empty level, its LUMO is a state of its box. The dipole is the whole cell's, and is positive where its positive end is on top.", "in_order": [{"state": "the surface before the step", "is": "a minimum", "lengths_Å": {"O89–Mg74": 2.1}, "bonded_neighbours_Å": {"Mg74": "O58 2.08, O90 2.10, O89 2.10, O85 2.10, O86 2.10", "O89": "Mg74 2.10, Mg73 2.10, Mg78 2.10, Mg77 2.10, Mg41 2.12"}, "bader_charges_e": {"Mg74": 1.74, "O89": -1.74}, "gap_eV": {"r²SCAN+rVV10": 4.09, "HSE06-D3(BJ)": 4.89}, "band_edges_from_the_vacuum_eV": {"r²SCAN+rVV10": {"highest_filled": -5.45, "lowest_empty": -1.36}, "HSE06-D3(BJ)": {"highest_filled": -6.1, "lowest_empty": -1.22}}, "dipole_e_Å": 0.0}, {"state": "the arriving gas", "is": "a molecule of POCl₃", "lengths_Å": {"P97–Cl100": 2.0}, "stiff_vibrations_per_cm": [1323], "bonded_neighbours_Å": {"P97": "O98 1.45, Cl101 2.00, Cl100 2.00, Cl99 2.00", "Cl100": "P97 2.00"}, "bader_charges_e": {"P97": 3.2, "Cl100": -0.59}, "homo_lumo_gap_eV": {"r²SCAN+rVV10": 5.55, "HSE06-D3(BJ)": 6.64}}, {"state": "the path's start", "is": "a minimum", "energy_eV": -0.73, "lengths_Å": {"Cl100–Mg74": 6.27, "P97–O89": 3.29, "P97–Cl100": 2.0, "O89–Mg74": 2.09}, "bonded_neighbours_Å": {"Mg74": "O58 2.07, O89 2.09, O86 2.10, O85 2.10, O90 2.10", "O89": "Mg74 2.09, Mg73 2.10, Mg78 2.10, Mg41 2.13, Mg77 2.13", "P97": "O98 1.46, Cl99 2.00, Cl101 2.00, Cl100 2.00", "Cl100": "P97 2.00"}, "bader_charges_e": {"Mg74": 1.74, "O89": -1.72, "P97": 3.21, "Cl100": -0.59, "sum over the atoms from the gas": -0.07}, "gap_eV": {"r²SCAN+rVV10": 2.09, "HSE06-D3(BJ)": 3.13}, "dipole_e_Å": 0.45, "other_bonds_since_the_reactants": "Mg77–O98 formed"}, {"state": "saddle 1", "is": "a saddle", "energy_eV": -0.38, "lengths_Å": {"Cl100–Mg74": 5.6, "P97–O89": 2.36, "P97–Cl100": 2.07, "O89–Mg74": 2.16}, "angles_deg": {"P97–Cl100–Mg74": 24, "O89–Mg74–Cl100": 47, "Cl100–P97–O89": 173, "Mg74–O89–P97": 115}, "imaginary_wavenumber_per_cm": 205, "bonded_neighbours_Å": {"Mg74": "O86 2.07, O58 2.09, O85 2.10, O90 2.10, O89 2.16", "O89": "Mg74 2.16, Mg73 2.17, Mg78 2.17, Mg77 2.20, Mg41 2.51", "P97": "O98 1.47, Cl101 2.04, Cl99 2.04, Cl100 2.07", "Cl100": "P97 2.07"}, "bader_charges_e": {"Mg74": 1.74, "O89": -1.58, "P97": 3.01, "Cl100": -0.58, "sum over the atoms from the gas": -0.25}, "gap_eV": {"r²SCAN+rVV10": 2.37, "HSE06-D3(BJ)": 3.43}, "dipole_e_Å": -0.27, "other_bonds_since_the_reactants": "Mg73–Cl99, Mg77–O98 and Mg78–Cl101 formed"}, {"state": "intermediate 1", "is": "a minimum", "energy_eV": -1.31, "lengths_Å": {"Cl100–Mg74": 3.9, "P97–O89": 1.57, "P97–Cl100": 2.05, "O89–Mg74": 2.13}, "bonded_neighbours_Å": {"Mg74": "O86 1.99, O85 2.10, O90 2.10, O58 2.11, O89 2.13", "O89": "P97 1.57, Mg74 2.13, Mg78 2.40, Mg73 2.40", "P97": "O98 1.49, O89 1.57, Cl100 2.05, Cl101 2.33, Cl99 2.33", "Cl100": "P97 2.05"}, "bader_charges_e": {"Mg74": 1.75, "O89": -1.66, "P97": 3.14, "Cl100": -0.54, "sum over the atoms from the gas": -0.21}, "gap_eV": {"r²SCAN+rVV10": 3.69, "HSE06-D3(BJ)": 4.73}, "dipole_e_Å": -0.83, "other_bonds_since_the_reactants": "Mg73–Cl99, Mg77–O98 and Mg78–Cl101 formed, and Mg41–O89 and Mg77–O89 parted"}, {"state": "saddle 2", "is": "a saddle", "energy_eV": -1.17, "lengths_Å": {"Cl100–Mg74": 2.48, "P97–O89": 1.58, "P97–Cl100": 2.55, "O89–Mg74": 2.21}, "angles_deg": {"P97–Cl100–Mg74": 80, "O89–Mg74–Cl100": 77, "Cl100–P97–O89": 87, "Mg74–O89–P97": 116}, "imaginary_wavenumber_per_cm": 104, "bonded_neighbours_Å": {"Mg74": "O86 2.00, O85 2.13, O90 2.13, O89 2.21, O58 2.21, Cl100 2.48", "O89": "P97 1.58, Mg74 2.21, Mg73 2.32, Mg78 2.32, Mg77 2.42", "P97": "O98 1.50, O89 1.58, Cl99 2.11, Cl101 2.11, Cl100 2.55", "Cl100": "Mg74 2.48, P97 2.55"}, "bader_charges_e": {"Mg74": 1.75, "O89": -1.67, "P97": 3.05, "Cl100": -0.64, "sum over the atoms from the gas": -0.22}, "gap_eV": {"r²SCAN+rVV10": 2.37, "HSE06-D3(BJ)": 3.43}, "dipole_e_Å": -0.78, "other_bonds_since_the_reactants": "Mg73–Cl99, Mg77–O98 and Mg78–Cl101 formed, and Mg41–O89 parted"}, {"state": "the path's end", "is": "a minimum", "energy_eV": -1.74, "lengths_Å": {"Cl100–Mg74": 2.39, "P97–O89": 1.55, "P97–Cl100": 3.64, "O89–Mg74": 2.32}, "bonded_neighbours_Å": {"Mg74": "O86 2.00, O85 2.14, O90 2.14, O89 2.32, O58 2.48, Cl100 2.39", "O89": "P97 1.55, Mg74 2.32, Mg73 2.38, Mg78 2.38, Mg77 2.47", "P97": "O98 1.48, O89 1.55, Cl101 2.00, Cl99 2.00, Mg77 2.74", "Cl100": "Mg74 2.39"}, "bader_charges_e": {"Mg74": 1.75, "O89": -1.66, "P97": 3.46, "Cl100": -0.88, "sum over the atoms from the gas": -0.2}, "gap_eV": {"r²SCAN+rVV10": 3.42, "HSE06-D3(BJ)": 4.21}, "dipole_e_Å": -0.82, "other_bonds_since_the_reactants": "Mg77–P97 and Mg77–O98 formed, and Mg41–O89 parted"}]}, "structures": {"about": "Positions in Å of the reacting groups and the atoms that hold them, with the vacuum along +z. The minima and saddles are r²SCAN+rVV10's. The slab is periodic in its plane, so two bonded atoms may be printed a cell apart.", "the path's start": "Mg41 7.41 1.47 8.13; O58 5.91 2.96 8.12; Mg73 5.92 -0.01 10.19; Mg74 5.91 2.96 10.19; Mg77 8.89 -0.02 10.30; Mg78 8.89 2.96 10.19; O85 4.43 1.48 10.25; O86 4.43 4.44 10.24; O89 7.39 1.49 10.26; O90 7.40 4.45 10.25; P97 8.07 0.80 13.40; O98 8.89 -0.01 12.50; Cl99 6.10 0.53 13.25; Cl100 8.46 0.42 15.32; Cl101 8.34 2.77 13.25", "saddle 1": "Mg41 7.41 1.47 8.08; O58 5.93 2.94 8.14; Mg73 5.89 -0.04 10.23; Mg74 5.89 2.98 10.23; Mg77 8.93 -0.06 10.31; Mg78 8.91 2.99 10.23; O85 4.42 1.48 10.21; O86 4.43 4.45 10.24; O89 7.39 1.48 10.59; O90 7.39 4.45 10.21; P97 7.83 1.04 12.87; O98 8.81 0.06 12.36; Cl99 5.84 0.65 12.90; Cl100 8.06 0.82 14.92; Cl101 8.23 3.04 12.90", "saddle 2": "Mg41 7.40 1.48 8.02; O58 5.94 2.93 8.17; Mg73 5.79 -0.11 10.27; Mg74 5.80 3.07 10.38; Mg77 9.02 -0.14 10.36; Mg78 8.99 3.08 10.26; O85 4.42 1.46 10.21; O86 4.39 4.48 10.20; O89 7.33 1.54 10.79; O90 7.41 4.45 10.21; P97 7.62 1.25 12.31; O98 8.68 0.20 12.37; Cl99 6.05 0.04 13.03; Cl100 5.86 3.02 12.85; Cl101 8.84 2.83 13.03", "the path's end": "Mg41 7.39 1.49 8.00; O58 5.95 2.93 8.14; Mg73 5.79 -0.10 10.24; Mg74 5.75 3.13 10.60; Mg77 9.04 -0.17 10.32; Mg78 8.98 3.08 10.24; O85 4.45 1.46 10.24; O86 4.37 4.50 10.12; O89 7.36 1.51 11.01; O90 7.41 4.42 10.24; P97 7.80 1.07 12.43; O98 8.85 0.02 12.39; Cl99 6.18 0.39 13.38; Cl100 5.25 3.61 12.88; Cl101 8.46 2.68 13.39"}, "notes_on_the_results": {"doubts": ["Another proposed path, which might be lower, came to nothing in DFT. It reacted in another way first.", "In intermediate 1 the gas has pulled O89 off Mg77 and Mg41, and values that count from or to this state include that."]}, "run_times": ["search for a molecule's low forms with the learned potential OrbMol-v2 (5 atoms): 13 s on 8 vCPUs (AMD EPYC).", "search for the step's paths with the learned potential PET-MAD and D3(BJ) (101 atoms): 3,084 s on 16 vCPUs (Intel Xeon).", "r²SCAN+rVV10 relaxation, with the learned potential PET-MAD choosing the steps, 7 runs (96 to 101 atoms): 38 to 103 s each on 16 vCPUs (AMD EPYC, AMD EPYC 9755, Intel Xeon, Intel Xeon 6975P-C).", "r²SCAN+rVV10 single point, with a search for lower electronic states, 12 runs (96 to 101 atoms): 40 to 90 s each on 16 vCPUs (AMD EPYC, AMD EPYC 9755, Intel Xeon, Intel Xeon 6975P-C).", "r²SCAN+rVV10 relaxation of a molecule in the DFT code, with the learned potential PET-MAD choosing the steps (5 atoms): 35 s on 8 vCPUs (Intel Xeon).", "r²SCAN+rVV10 single point of a molecule in the DFT code, with a search for lower electronic states (5 atoms): 41 s on 8 vCPUs (Intel Xeon).", "r²SCAN+rVV10 search for saddles and their ends in the DFT code, with the learned potential PET-MAD choosing the steps (101 atoms): 2,783 s on 16 vCPUs (AMD EPYC).", "search for the lowest product with the learned potential PET-MAD and D3(BJ) (101 atoms): 239 s on 16 vCPUs (Intel Xeon).", "rev-vdW-DF2 single point of a molecule in the DFT code, with a search for lower electronic states (5 atoms): 26 s on 8 vCPUs (Intel Xeon).", "RPBE single point of a molecule in the DFT code, with a search for lower electronic states (5 atoms): 32 s on 8 vCPUs (Intel Xeon).", "HSE06-D3(BJ) single point of a molecule in the DFT code, with a search for lower electronic states (5 atoms): 28 s on 8 vCPUs (Intel Xeon).", "ωB97M-V single point of a molecule in the DFT code, with a search for lower electronic states (5 atoms): 94 s on 8 vCPUs (Intel Xeon).", "rev-vdW-DF2 single point, with a search for lower electronic states, 2 runs (96 to 101 atoms): 32 to 86 s each on 16 vCPUs (AMD EPYC, Intel Xeon).", "RPBE single point, with a search for lower electronic states, 2 runs (96 to 101 atoms): 23 to 27 s each on 16 vCPUs (AMD EPYC).", "HSE06-D3(BJ) single point, with a search for lower electronic states (96 atoms): 195 s on 16 vCPUs (AMD EPYC).", "ωB97M-V single point, with a search for lower electronic states (96 atoms): 357 s on 16 vCPUs (AMD EPYC).", "rev-vdW-DF2 single points on 5 structures in the DFT code, with a search for lower electronic states (101 atoms): 152 s on 16 vCPUs (AMD EPYC).", "RPBE single points on 5 structures in the DFT code, with a search for lower electronic states (101 atoms): 165 s on 16 vCPUs (Intel Xeon).", "HSE06-D3(BJ) single points on 5 structures in the DFT code, with a search for lower electronic states (101 atoms): 68 s on one H100.", "ωB97M-V single points on 5 structures in the DFT code, with a search for lower electronic states (101 atoms): 104 s on one H100.", "r²SCAN+rVV10 force constants by finite differences in the DFT code, 7 runs (96 to 101 atoms): 482 to 1,203 s each on 16 vCPUs (AMD EPYC, Intel Xeon).", "r²SCAN+rVV10 force constants by finite differences in the DFT code (5 atoms): 299 s on 8 vCPUs (Intel Xeon).", "HSE06-D3(BJ) single point, with a search for lower electronic states (101 atoms): 15 s on one H100.", "ωB97M-V single point, with a search for lower electronic states (101 atoms): 24 s on one H100."]}